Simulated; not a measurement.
{"material": "amorphous Hf₀.₆Ca₀.₄O₁.₃₇N₀.₁₅ on 4H-SiC", "family": "amorphous insulators on GaN and silicon carbide", "design": {"channel": "4H-SiC", "host": "Hf", "guest": "Ca", "share": 0.4, "nitrogen": 0.1}, "what": "one periodic stack of amorphous Hf₀.₆Ca₀.₄O₁.₃₇N₀.₁₅ and 4H-SiC(0001), with two interfaces", "formula": "Ca16Hf24C120H24N8O64Si120", "method": "Quenched from the melt with the learned potential PET-MAD, and partly relaxed in r²SCAN with the channel's inner planes held. The barriers use this stack's line-up, HSE06 edges for the channel, and dielectric-dependent PBE0 edges for the vibrating glass. The channel is two mirrored halves, whose backs are capped with hydrogen and face each other across a gap.", "check_against_measurements": {"summary": "Barriers for holes were compared with 18 photoemission values from three groups, mostly of simple oxides on GaN. A change of insulator within one group's values was 0.63 eV off, against 1.03 eV for predicting no change, but among the metal oxides alone it was hardly better than predicting no change. Barriers for electrons failed the same check (1.6 eV off, no better than no change), and oxynitrides, the interface's own dipole and the other properties are unchecked.", "properties": {"barrier for holes": {"bar": "missed, with an error in a change of 0.63 eV, where 0.5 was allowed and predicting no change gives 1.03", "least_change_taken_as_resolved": "0.65 eV"}}, "failed": {"barrier for electrons": "an error in a change of 1.63 eV, against a bar of 0.50 and 1.60 for predicting no change"}}, "known_limit": "Against 12 measured cases on GaN and SiC, ten of this method's conduction edges were within about 0.8 eV, as often high as low. MgO's was about 3 eV too low, and that of an oxide of Al and Ti 1.5 eV too high. So a change in the barrier for electrons between insulators was no better than predicting none.", "caveats": ["By our own rule, a cell is partly crystallised if its cations' strongest Bragg peak is over half a perfect crystal's. Glassy ones have 0.15 to 0.4 of it, and some lie between.", "The hybrid's gaps of these glasses can miss those of real films by about 2 eV either way. Silica's is 9.9 eV against a measured 8.9 (Afanas'ev and Stesmans, 2000), and MgO's barriers on GaN are 2.3 eV for holes and 0.1 for electrons, against a measured 1.2 and 2.8 (Supardan and colleagues, 2019)."], "against_photoemission": "This very pair wasn't compared. In the check's HfO₂ on 4H-SiC, the insulator's conduction edge over the channel's valence edge is 0.23 eV above one group's measured value, and the barrier for holes is 0.57 eV above one group's measured value. Nitrogen moves the valence edge, and this design may miss by another amount.", "quench_ps": 13.8, "partly_crystallised": false, "strongest_bragg_peak_of_the_cations": 0.271, "barriers_ev": {"electrons": 0.377, "holes": 1.721}, "r2scan_gap_at_one_k_point_ev": 2.681, "largest_force_left_ev_angstrom": 0.081, "structure_from_learned_potential": {"lattice_angstrom": [[9.228, 5.328, 0.0], [-9.228, 5.328, 0.0], [0.0, 0.0, 45.921]], "sites_fractional": [["Si", 0.9991, 0.5057, 0.595], ["Si", 0.164, 0.8342, 0.595], ["Si", 0.001, 0.0011, 0.5967], ["Si", 0.1626, 0.3366, 0.5988], ["Si", 0.3293, 0.6696, 0.5956], ["Si", 0.3315, 0.1674, 0.5967], ["Si", 0.499, 0.5075, 0.5998], ["Si", 0.6639, 0.8365, 0.5957], ["Si", 0.4974, 0.0023, 0.5976], ["Si", 0.6637, 0.3343, 0.599], ["Si", 0.8335, 0.671, 0.5987], ["Si", 0.8289, 0.1667, 0.5963], ["C", 0.1651, 0.6696, 0.5817], ["C", 0.3318, 0.0017, 0.583], ["C", 0.166, 0.1702, 0.5839], ["C", 0.3308, 0.502, 0.5841], ["C", 0.4971, 0.8362, 0.5828], ["C", 0.4985, 0.3372, 0.5851], ["C", 0.6657, 0.6693, 0.5838], ["C", 0.8337, 0.002, 0.5834], ["C", 0.6635, 0.1684, 0.5837], ["C", 0.8291, 0.501, 0.5841], ["C", 0.9987, 0.8349, 0.5827], ["C", 0.9967, 0.3352, 0.5833], ["Si", 0.1665, 0.6671, 0.5412], ["Si", 0.3333, 0.0004, 0.5418], ["Si", 0.1667, 0.1676, 0.5424], ["Si", 0.3331, 0.5, 0.5426], ["Si", 0.4994, 0.8338, 0.5418], ["Si", 0.5, 0.3345, 0.5429], ["Si", 0.6663, 0.6666, 0.5426], ["Si", 0.8336, 0.0003, 0.542], ["Si", 0.666, 0.1673, 0.5423], ["Si", 0.8317, 0.4997, 0.5425], ["Si", 0.9993, 0.8334, 0.5418], ["Si", 0.9995, 0.3335, 0.5421], ["C", 0.1667, 0.5, 0.5283], ["C", 0.3333, 0.8333, 0.5283], ["C", 0.1667, 1.0, 0.5283], ["C", 0.3333, 0.3333, 0.5283], ["C", 0.5, 0.6667, 0.5283], ["C", 0.5, 0.1667, 0.5283], ["C", 0.6667, 0.5, 0.5283], ["C", 0.8333, 0.8333, 0.5283], ["C", 0.6667, 1.0, 0.5283], ["C", 0.8333, 0.3333, 0.5283], ["C", 0.0, 0.6667, 0.5283], ["C", 0.0, 0.1667, 0.5283], ["Si", 0.1667, 0.5, 0.4871], ["Si", 0.3333, 0.8333, 0.4871], ["Si", 0.1667, 1.0, 0.4871], ["Si", 0.3333, 0.3333, 0.4871], ["Si", 0.5, 0.6667, 0.4871], ["Si", 0.5, 0.1667, 0.4871], ["Si", 0.6667, 0.5, 0.4871], ["Si", 0.8333, 0.8333, 0.4871], ["Si", 0.6667, 1.0, 0.4871], ["Si", 0.8333, 0.3333, 0.4871], ["Si", 0.0, 0.6667, 0.4871], ["Si", 0.0, 0.1667, 0.4871], ["C", 0.1667, 0.6667, 0.4734], ["C", 0.3333, 0.0, 0.4734], ["C", 0.1667, 0.1667, 0.4734], ["C", 0.3333, 0.5, 0.4734], ["C", 0.5, 0.8333, 0.4734], ["C", 0.5, 0.3333, 0.4734], ["C", 0.6667, 0.6667, 0.4734], ["C", 0.8333, 0.0, 0.4734], ["C", 0.6667, 0.1667, 0.4734], ["C", 0.8333, 0.5, 0.4734], ["C", 0.0, 0.8333, 0.4734], ["C", 0.0, 0.3333, 0.4734], ["Si", 0.1667, 0.6667, 0.4323], ["Si", 0.3333, 0.0, 0.4323], ["Si", 0.1667, 0.1667, 0.4323], ["Si", 0.3333, 0.5, 0.4323], ["Si", 0.5, 0.8333, 0.4323], ["Si", 0.5, 0.3333, 0.4323], ["Si", 0.6667, 0.6667, 0.4323], ["Si", 0.8333, 0.0, 0.4323], ["Si", 0.6667, 0.1667, 0.4323], ["Si", 0.8333, 0.5, 0.4323], ["Si", 0.0, 0.8333, 0.4323], ["Si", 0.0, 0.3333, 0.4323], ["C", 1.0, 0.5, 0.4187], ["C", 0.1667, 0.8333, 0.4187], ["C", 0.0, 0.0, 0.4187], ["C", 0.1667, 0.3333, 0.4187], ["C", 0.3333, 0.6667, 0.4187], ["C", 0.3333, 0.1667, 0.4187], ["C", 0.5, 0.5, 0.4187], ["C", 0.6667, 0.8333, 0.4187], ["C", 0.5, 1.0, 0.4187], ["C", 0.6667, 0.3333, 0.4187], ["C", 0.8333, 0.6667, 0.4187], ["C", 0.8333, 0.1667, 0.4187], ["Si", 1.0, 0.5, 0.3774], ["Si", 0.1667, 0.8333, 0.3774], ["Si", 0.0, 0.0, 0.3774], ["Si", 0.1667, 0.3333, 0.3774], ["Si", 0.3333, 0.6667, 0.3774], ["Si", 0.3333, 0.1667, 0.3774], ["Si", 0.5, 0.5, 0.3774], ["Si", 0.6667, 0.8333, 0.3774], ["Si", 0.5, 1.0, 0.3774], ["Si", 0.6667, 0.3333, 0.3774], ["Si", 0.8333, 0.6667, 0.3774], ["Si", 0.8333, 0.1667, 0.3774], ["C", 0.1667, 0.6667, 0.3637], ["C", 0.3333, 0.0, 0.3637], ["C", 0.1667, 0.1667, 0.3637], ["C", 0.3333, 0.5, 0.3637], ["C", 0.5, 0.8333, 0.3637], ["C", 0.5, 0.3333, 0.3637], ["C", 0.6667, 0.6667, 0.3637], ["C", 0.8333, 0.0, 0.3637], ["C", 0.6667, 0.1667, 0.3637], ["C", 0.8333, 0.5, 0.3637], ["C", 0.0, 0.8333, 0.3637], ["C", 0.0, 0.3333, 0.3637], ["H", 0.1667, 0.6667, 0.3404], ["H", 0.3333, 0.0, 0.3404], ["H", 0.1667, 0.1667, 0.3404], ["H", 0.3333, 0.5, 0.3404], ["H", 0.5, 0.8333, 0.3404], ["H", 0.5, 0.3333, 0.3404], ["H", 0.6667, 0.6667, 0.3404], ["H", 0.8333, 0.0, 0.3404], ["H", 0.6667, 0.1667, 0.3404], ["H", 0.8333, 0.5, 0.3404], ["H", 0.0, 0.8333, 0.3404], ["H", 0.0, 0.3333, 0.3404], ["Si", 0.0012, 0.5023, 0.0025], ["Si", 0.1682, 0.8393, 0.9996], ["Si", 0.0022, 0.0015, 0.0018], ["Si", 0.1664, 0.3344, 0.9982], ["Si", 0.3343, 0.6688, 0.9987], ["Si", 0.3349, 0.1692, 0.0], ["Si", 0.5057, 0.5026, 0.9977], ["Si", 0.6645, 0.8318, 0.0007], ["Si", 0.5025, 0.0038, 0.9989], ["Si", 0.6745, 0.3384, 0.9988], ["Si", 0.8365, 0.6714, 0.002], ["Si", 0.8354, 0.1592, 0.9989], ["C", 0.1699, 0.6715, 0.0131], ["C", 0.3361, 0.0028, 0.0133], ["C", 0.1688, 0.1695, 0.0137], ["C", 0.3365, 0.5022, 0.0118], ["C", 0.4995, 0.8353, 0.0131], ["C", 0.5045, 0.3357, 0.0121], ["C", 0.6662, 0.6672, 0.014], ["C", 0.8329, 0.9964, 0.0142], ["C", 0.6707, 0.1686, 0.0123], ["C", 0.8343, 0.5027, 0.0147], ["C", 0.0036, 0.8365, 0.0147], ["C", 0.9993, 0.3315, 0.0135], ["Si", 0.1679, 0.668, 0.0547], ["Si", 0.3339, 0.0004, 0.0546], ["Si", 0.1672, 0.1676, 0.0548], ["Si", 0.3341, 0.5004, 0.0539], ["Si", 0.4996, 0.8335, 0.0546], ["Si", 0.5009, 0.334, 0.0542], ["Si", 0.6658, 0.6664, 0.0549], ["Si", 0.8331, 0.9995, 0.0551], ["Si", 0.6675, 0.1672, 0.0542], ["Si", 0.8328, 0.4998, 0.0554], ["Si", 0.001, 0.834, 0.0554], ["Si", 0.9997, 0.3324, 0.0546], ["C", 0.1667, 0.5, 0.0684], ["C", 0.3333, 0.8333, 0.0684], ["C", 0.1667, 1.0, 0.0684], ["C", 0.3333, 0.3333, 0.0684], ["C", 0.5, 0.6667, 0.0684], ["C", 0.5, 0.1667, 0.0684], ["C", 0.6667, 0.5, 0.0684], ["C", 0.8333, 0.8333, 0.0684], ["C", 0.6667, 1.0, 0.0684], ["C", 0.8333, 0.3333, 0.0684], ["C", 0.0, 0.6667, 0.0684], ["C", 0.0, 0.1667, 0.0684], ["Si", 0.1667, 0.5, 0.1097], ["Si", 0.3333, 0.8333, 0.1097], ["Si", 0.1667, 1.0, 0.1097], ["Si", 0.3333, 0.3333, 0.1097], ["Si", 0.5, 0.6667, 0.1097], ["Si", 0.5, 0.1667, 0.1097], ["Si", 0.6667, 0.5, 0.1097], ["Si", 0.8333, 0.8333, 0.1097], ["Si", 0.6667, 1.0, 0.1097], ["Si", 0.8333, 0.3333, 0.1097], ["Si", 0.0, 0.6667, 0.1097], ["Si", 0.0, 0.1667, 0.1097], ["C", 0.1667, 0.6667, 0.1234], ["C", 0.3333, 0.0, 0.1234], ["C", 0.1667, 0.1667, 0.1234], ["C", 0.3333, 0.5, 0.1234], ["C", 0.5, 0.8333, 0.1234], ["C", 0.5, 0.3333, 0.1234], ["C", 0.6667, 0.6667, 0.1234], ["C", 0.8333, 0.0, 0.1234], ["C", 0.6667, 0.1667, 0.1234], ["C", 0.8333, 0.5, 0.1234], ["C", 0.0, 0.8333, 0.1234], ["C", 0.0, 0.3333, 0.1234], ["Si", 0.1667, 0.6667, 0.1645], ["Si", 0.3333, 0.0, 0.1645], ["Si", 0.1667, 0.1667, 0.1645], ["Si", 0.3333, 0.5, 0.1645], ["Si", 0.5, 0.8333, 0.1645], ["Si", 0.5, 0.3333, 0.1645], ["Si", 0.6667, 0.6667, 0.1645], ["Si", 0.8333, 0.0, 0.1645], ["Si", 0.6667, 0.1667, 0.1645], ["Si", 0.8333, 0.5, 0.1645], ["Si", 0.0, 0.8333, 0.1645], ["Si", 0.0, 0.3333, 0.1645], ["C", 1.0, 0.5, 0.1781], ["C", 0.1667, 0.8333, 0.1781], ["C", 0.0, 0.0, 0.1781], ["C", 0.1667, 0.3333, 0.1781], ["C", 0.3333, 0.6667, 0.1781], ["C", 0.3333, 0.1667, 0.1781], ["C", 0.5, 0.5, 0.1781], ["C", 0.6667, 0.8333, 0.1781], ["C", 0.5, 1.0, 0.1781], ["C", 0.6667, 0.3333, 0.1781], ["C", 0.8333, 0.6667, 0.1781], ["C", 0.8333, 0.1667, 0.1781], ["Si", 1.0, 0.5, 0.2193], ["Si", 0.1667, 0.8333, 0.2193], ["Si", 0.0, 0.0, 0.2193], ["Si", 0.1667, 0.3333, 0.2193], ["Si", 0.3333, 0.6667, 0.2193], ["Si", 0.3333, 0.1667, 0.2193], ["Si", 0.5, 0.5, 0.2193], ["Si", 0.6667, 0.8333, 0.2193], ["Si", 0.5, 1.0, 0.2193], ["Si", 0.6667, 0.3333, 0.2193], ["Si", 0.8333, 0.6667, 0.2193], ["Si", 0.8333, 0.1667, 0.2193], ["C", 0.1667, 0.6667, 0.2331], ["C", 0.3333, 0.0, 0.2331], ["C", 0.1667, 0.1667, 0.2331], ["C", 0.3333, 0.5, 0.2331], ["C", 0.5, 0.8333, 0.2331], ["C", 0.5, 0.3333, 0.2331], ["C", 0.6667, 0.6667, 0.2331], ["C", 0.8333, 0.0, 0.2331], ["C", 0.6667, 0.1667, 0.2331], ["C", 0.8333, 0.5, 0.2331], ["C", 0.0, 0.8333, 0.2331], ["C", 0.0, 0.3333, 0.2331], ["H", 0.1667, 0.6667, 0.2564], ["H", 0.3333, 0.0, 0.2564], ["H", 0.1667, 0.1667, 0.2564], ["H", 0.3333, 0.5, 0.2564], ["H", 0.5, 0.8333, 0.2564], ["H", 0.5, 0.3333, 0.2564], ["H", 0.6667, 0.6667, 0.2564], ["H", 0.8333, 0.0, 0.2564], ["H", 0.6667, 0.1667, 0.2564], ["H", 0.8333, 0.5, 0.2564], ["H", 0.0, 0.8333, 0.2564], ["H", 0.0, 0.3333, 0.2564], ["O", 0.1166, 0.8887, 0.863], ["Hf", 0.5993, 0.7746, 0.876], ["Hf", 0.4722, 0.8439, 0.9335], ["O", 0.4939, 0.0122, 0.6332], ["Hf", 0.8789, 0.3257, 0.9431], ["O", 0.9967, 0.5056, 0.9672], ["O", 0.5237, 0.5069, 0.9616], ["Ca", 0.2511, 0.2634, 0.7838], ["O", 0.6534, 0.8471, 0.6313], ["O", 0.0326, 0.506, 0.6842], ["O", 0.1611, 0.6845, 0.8098], ["O", 0.0439, 0.018, 0.6907], ["Ca", 0.2833, 0.8137, 0.8593], ["Hf", 0.9817, 0.3372, 0.6537], ["Hf", 0.9239, 0.7995, 0.881], ["N", 0.2239, 0.1914, 0.7347], ["O", 0.4329, 0.6762, 0.9052], ["Hf", 0.9368, 0.5674, 0.8208], ["O", 0.2922, 0.4868, 0.8005], ["N", 0.1475, 0.3359, 0.6361], ["O", 0.4282, 0.7747, 0.7492], ["O", 0.665, 0.951, 0.9091], ["Hf", 0.3809, 0.8703, 0.7156], ["Hf", 0.1701, 0.0178, 0.9374], ["O", 0.9588, 0.5667, 0.7532], ["O", 0.8135, 0.8901, 0.8615], ["O", 0.6751, 0.1818, 0.7741], ["Ca", 0.5712, 0.6797, 0.73], ["N", 0.4997, 0.5259, 0.6374], ["O", 0.4272, 0.0428, 0.8108], ["O", 0.8002, 0.0403, 0.8072], ["Ca", 0.8671, 0.1238, 0.8521], ["N", 0.1901, 0.8493, 0.6902], ["O", 0.0341, 0.4342, 0.9128], ["N", 0.8999, 0.0632, 0.7539], ["Hf", 0.5026, 0.6969, 0.6572], ["O", 0.7496, 0.3506, 0.8506], ["O", 0.1633, 0.335, 0.9633], ["O", 0.631, 0.3252, 0.6954], ["O", 0.2985, 0.9471, 0.7468], ["Ca", 0.2214, 0.1366, 0.8584], ["O", 0.296, 0.1389, 0.9061], ["N", 0.9099, 0.6266, 0.9105], ["O", 0.6609, 0.7572, 0.6859], ["O", 0.1106, 0.2767, 0.8535], ["O", 0.3492, 0.7058, 0.6867], ["Ca", 0.5156, 0.1965, 0.9278], ["Ca", 0.1288, 0.668, 0.9337], ["O", 0.3355, 0.6778, 0.9622], ["Ca", 0.6962, 0.541, 0.6663], ["O", 0.664, 0.5215, 0.7355], ["Ca", 0.8631, 0.3967, 0.7183], ["Hf", 0.4683, 0.3217, 0.7231], ["O", 0.7515, 0.2818, 0.9089], ["O", 0.1629, 0.8306, 0.6315], ["O", 0.0018, 0.9991, 0.9657], ["Hf", 0.8222, 0.6297, 0.7642], ["Hf", 0.6169, 0.4384, 0.8603], ["O", 0.5021, 0.0045, 0.9629], ["Ca", 0.5406, 0.9345, 0.7918], ["Ca", 0.8324, 0.9778, 0.6647], ["N", 0.9718, 0.3785, 0.8092], ["Hf", 0.1727, 0.6833, 0.6624], ["O", 0.5819, 0.4158, 0.9027], ["Ca", 0.1708, 0.5756, 0.7669], ["Ca", 0.5268, 0.6306, 0.8107], ["O", 0.3282, 0.1625, 0.9641], ["Hf", 0.5261, 0.1568, 0.6651], ["Hf", 0.8725, 0.2164, 0.7789], ["O", 0.5679, 0.5945, 0.8556], ["O", 0.7273, 0.7392, 0.9118], ["Hf", 0.1488, 0.9732, 0.725], ["O", 0.4659, 0.2946, 0.7686], ["O", 0.0975, 0.0549, 0.8052], ["O", 0.3267, 0.1516, 0.6334], ["O", 0.9815, 0.8522, 0.7512], ["O", 0.351, 0.1473, 0.6868], ["O", 0.0114, 0.9955, 0.6327], ["Hf", 0.1639, 0.9861, 0.659], ["O", 0.9917, 0.9729, 0.9117], ["O", 0.9225, 0.2089, 0.6897], ["Hf", 0.9002, 0.9346, 0.7866], ["O", 0.7017, 0.7451, 0.7769], ["O", 0.8244, 0.1643, 0.6324], ["O", 0.8376, 0.6803, 0.967], ["O", 0.1649, 0.8546, 0.9635], ["Hf", 0.8223, 0.9593, 0.9375], ["Hf", 0.0349, 0.1895, 0.7236], ["N", 0.8388, 0.1376, 0.9611], ["O", 0.8427, 0.6778, 0.6335], ["O", 0.5011, 0.8075, 0.8415], ["O", 0.0733, 0.562, 0.8586], ["O", 0.0261, 0.3475, 0.7465], ["O", 0.5435, 0.0275, 0.695], ["O", 0.7371, 0.4727, 0.798], ["O", 0.9382, 0.7447, 0.8024], ["O", 0.3244, 0.6825, 0.6317], ["O", 0.3319, 0.8711, 0.9112], ["Ca", 0.3284, 0.4639, 0.9321], ["O", 0.8362, 0.6096, 0.8556], ["Hf", 0.5614, 0.2529, 0.7998], ["Hf", 0.8967, 0.4629, 0.8855], ["Hf", 0.1489, 0.4526, 0.8326], ["O", 0.6574, 0.8315, 0.9644], ["O", 0.4579, 0.3046, 0.8335], ["O", 0.6536, 0.3255, 0.6355], ["Hf", 0.7191, 0.5735, 0.9333], ["Ca", 0.3211, 0.3341, 0.6624], ["Ca", 0.1873, 0.9005, 0.7945], ["O", 0.0142, 0.5216, 0.6308], ["O", 0.431, 0.4599, 0.7034], ["O", 0.6965, 0.3509, 0.9624]]}, "structure_after_r2scan": {"lattice_angstrom": [[9.228, 5.328, 0.0], [-9.228, 5.328, 0.0], [0.0, 0.0, 45.921]], "sites_fractional": [["Si", 0.9979, 0.5019, 0.5955], ["Si", 0.1633, 0.8306, 0.595], ["Si", 0.0016, 0.9984, 0.5968], ["Si", 0.1628, 0.3335, 0.5986], ["Si", 0.3293, 0.6671, 0.5955], ["Si", 0.3293, 0.1636, 0.5962], ["Si", 0.4985, 0.504, 0.5994], ["Si", 0.6633, 0.8337, 0.5957], ["Si", 0.4965, 0.9994, 0.5972], ["Si", 0.6625, 0.3309, 0.5988], ["Si", 0.8328, 0.6685, 0.5986], ["Si", 0.8278, 0.164, 0.5965], ["C", 0.1642, 0.6662, 0.582], ["C", 0.3307, 0.9983, 0.5828], ["C", 0.1649, 0.1676, 0.5835], ["C", 0.3307, 0.4998, 0.5839], ["C", 0.497, 0.8339, 0.5827], ["C", 0.4975, 0.334, 0.5849], ["C", 0.6655, 0.6672, 0.5837], ["C", 0.8334, 0.9997, 0.5838], ["C", 0.663, 0.1659, 0.5835], ["C", 0.8288, 0.4987, 0.5842], ["C", 0.9983, 0.8322, 0.5827], ["C", 0.9961, 0.3324, 0.5834], ["Si", 0.1662, 0.6665, 0.5413], ["Si", 0.333, 0.9997, 0.5418], ["Si", 0.1664, 0.1671, 0.5422], ["Si", 0.333, 0.4995, 0.5425], ["Si", 0.4994, 0.8334, 0.5418], ["Si", 0.4998, 0.334, 0.5428], ["Si", 0.6663, 0.6662, 0.5425], ["Si", 0.8337, 0.9999, 0.5421], ["Si", 0.666, 0.1669, 0.5422], ["Si", 0.8318, 0.4993, 0.5426], ["Si", 0.9993, 0.8329, 0.5419], ["Si", 0.9993, 0.333, 0.5421], ["C", 0.1667, 0.5, 0.5283], ["C", 0.3333, 0.8333, 0.5283], ["C", 0.1667, 1.0, 0.5283], ["C", 0.3333, 0.3333, 0.5283], ["C", 0.5, 0.6667, 0.5283], ["C", 0.5, 0.1667, 0.5283], ["C", 0.6667, 0.5, 0.5283], ["C", 0.8333, 0.8333, 0.5283], ["C", 0.6667, 1.0, 0.5283], ["C", 0.8333, 0.3333, 0.5283], ["C", 0.0, 0.6667, 0.5283], ["C", 0.0, 0.1667, 0.5283], ["Si", 0.1667, 0.5, 0.4871], ["Si", 0.3333, 0.8333, 0.4871], ["Si", 0.1667, 1.0, 0.4871], ["Si", 0.3333, 0.3333, 0.4871], ["Si", 0.5, 0.6667, 0.4871], ["Si", 0.5, 0.1667, 0.4871], ["Si", 0.6667, 0.5, 0.4871], ["Si", 0.8333, 0.8333, 0.4871], ["Si", 0.6667, 1.0, 0.4871], ["Si", 0.8333, 0.3333, 0.4871], ["Si", 0.0, 0.6667, 0.4871], ["Si", 0.0, 0.1667, 0.4871], ["C", 0.1667, 0.6667, 0.4734], ["C", 0.3333, 0.0, 0.4734], ["C", 0.1667, 0.1667, 0.4734], ["C", 0.3333, 0.5, 0.4734], ["C", 0.5, 0.8333, 0.4734], ["C", 0.5, 0.3333, 0.4734], ["C", 0.6667, 0.6667, 0.4734], ["C", 0.8333, 0.0, 0.4734], ["C", 0.6667, 0.1667, 0.4734], ["C", 0.8333, 0.5, 0.4734], ["C", 0.0, 0.8333, 0.4734], ["C", 0.0, 0.3333, 0.4734], ["Si", 0.1667, 0.6667, 0.4323], ["Si", 0.3333, 0.0, 0.4323], ["Si", 0.1667, 0.1667, 0.4323], ["Si", 0.3333, 0.5, 0.4323], ["Si", 0.5, 0.8333, 0.4323], ["Si", 0.5, 0.3333, 0.4323], ["Si", 0.6667, 0.6667, 0.4323], ["Si", 0.8333, 0.0, 0.4323], ["Si", 0.6667, 0.1667, 0.4323], ["Si", 0.8333, 0.5, 0.4323], ["Si", 0.0, 0.8333, 0.4323], ["Si", 0.0, 0.3333, 0.4323], ["C", 1.0, 0.5, 0.4187], ["C", 0.1667, 0.8333, 0.4187], ["C", 0.0, 0.0, 0.4187], ["C", 0.1667, 0.3333, 0.4187], ["C", 0.3333, 0.6667, 0.4187], ["C", 0.3333, 0.1667, 0.4187], ["C", 0.5, 0.5, 0.4187], ["C", 0.6667, 0.8333, 0.4187], ["C", 0.5, 1.0, 0.4187], ["C", 0.6667, 0.3333, 0.4187], ["C", 0.8333, 0.6667, 0.4187], ["C", 0.8333, 0.1667, 0.4187], ["Si", 1.0, 0.5, 0.3774], ["Si", 0.1667, 0.8333, 0.3774], ["Si", 0.0, 0.0, 0.3774], ["Si", 0.1667, 0.3333, 0.3774], ["Si", 0.3333, 0.6667, 0.3774], ["Si", 0.3333, 0.1667, 0.3774], ["Si", 0.5, 0.5, 0.3774], ["Si", 0.6667, 0.8333, 0.3774], ["Si", 0.5, 1.0, 0.3774], ["Si", 0.6667, 0.3333, 0.3774], ["Si", 0.8333, 0.6667, 0.3774], ["Si", 0.8333, 0.1667, 0.3774], ["C", 0.1667, 0.6667, 0.3637], ["C", 0.3333, 0.0, 0.3637], ["C", 0.1667, 0.1667, 0.3637], ["C", 0.3333, 0.5, 0.3637], ["C", 0.5, 0.8333, 0.3637], ["C", 0.5, 0.3333, 0.3637], ["C", 0.6667, 0.6667, 0.3637], ["C", 0.8333, 0.0, 0.3637], ["C", 0.6667, 0.1667, 0.3637], ["C", 0.8333, 0.5, 0.3637], ["C", 0.0, 0.8333, 0.3637], ["C", 0.0, 0.3333, 0.3637], ["H", 0.1667, 0.6667, 0.3404], ["H", 0.3333, 0.0, 0.3404], ["H", 0.1667, 0.1667, 0.3404], ["H", 0.3333, 0.5, 0.3404], ["H", 0.5, 0.8333, 0.3404], ["H", 0.5, 0.3333, 0.3404], ["H", 0.6667, 0.6667, 0.3404], ["H", 0.8333, 0.0, 0.3404], ["H", 0.6667, 0.1667, 0.3404], ["H", 0.8333, 0.5, 0.3404], ["H", 0.0, 0.8333, 0.3404], ["H", 0.0, 0.3333, 0.3404], ["Si", 0.9989, 0.4996, 0.002], ["Si", 0.1701, 0.8379, 0.0002], ["Si", 0.0052, 0.0004, 0.0017], ["Si", 0.1673, 0.3327, 0.9992], ["Si", 0.3368, 0.667, 0.9988], ["Si", 0.3369, 0.1687, 0.0004], ["Si", 0.5072, 0.5003, 0.9973], ["Si", 0.6652, 0.8283, 0.0008], ["Si", 0.5033, 0.001, 0.9987], ["Si", 0.6721, 0.3384, 0.9984], ["Si", 0.838, 0.6719, 0.0018], ["Si", 0.8327, 0.1524, 0.998], ["C", 0.1698, 0.6682, 0.0126], ["C", 0.3377, 0.0017, 0.0135], ["C", 0.1699, 0.1691, 0.0138], ["C", 0.3371, 0.5, 0.0117], ["C", 0.5008, 0.8334, 0.0132], ["C", 0.504, 0.3344, 0.0129], ["C", 0.667, 0.6649, 0.014], ["C", 0.8339, 0.993, 0.0143], ["C", 0.6709, 0.1676, 0.0115], ["C", 0.8348, 0.5023, 0.0144], ["C", 0.0053, 0.8355, 0.0149], ["C", 0.9986, 0.3293, 0.013], ["Si", 0.1676, 0.6673, 0.0545], ["Si", 0.3344, 0.0003, 0.0546], ["Si", 0.1674, 0.1675, 0.0549], ["Si", 0.3344, 0.4999, 0.0539], ["Si", 0.4998, 0.8332, 0.0546], ["Si", 0.5009, 0.3338, 0.0543], ["Si", 0.666, 0.6659, 0.0549], ["Si", 0.8332, 0.9987, 0.0551], ["Si", 0.6675, 0.1671, 0.0538], ["Si", 0.8328, 0.4999, 0.0551], ["Si", 0.001, 0.8337, 0.0554], ["Si", 0.999, 0.3316, 0.0544], ["C", 0.1667, 0.5, 0.0684], ["C", 0.3333, 0.8333, 0.0684], ["C", 0.1667, 1.0, 0.0684], ["C", 0.3333, 0.3333, 0.0684], ["C", 0.5, 0.6667, 0.0684], ["C", 0.5, 0.1667, 0.0684], ["C", 0.6667, 0.5, 0.0684], ["C", 0.8333, 0.8333, 0.0684], ["C", 0.6667, 1.0, 0.0684], ["C", 0.8333, 0.3333, 0.0684], ["C", 0.0, 0.6667, 0.0684], ["C", 0.0, 0.1667, 0.0684], ["Si", 0.1667, 0.5, 0.1097], ["Si", 0.3333, 0.8333, 0.1097], ["Si", 0.1667, 1.0, 0.1097], ["Si", 0.3333, 0.3333, 0.1097], ["Si", 0.5, 0.6667, 0.1097], ["Si", 0.5, 0.1667, 0.1097], ["Si", 0.6667, 0.5, 0.1097], ["Si", 0.8333, 0.8333, 0.1097], ["Si", 0.6667, 1.0, 0.1097], ["Si", 0.8333, 0.3333, 0.1097], ["Si", 0.0, 0.6667, 0.1097], ["Si", 0.0, 0.1667, 0.1097], ["C", 0.1667, 0.6667, 0.1234], ["C", 0.3333, 0.0, 0.1234], ["C", 0.1667, 0.1667, 0.1234], ["C", 0.3333, 0.5, 0.1234], ["C", 0.5, 0.8333, 0.1234], ["C", 0.5, 0.3333, 0.1234], ["C", 0.6667, 0.6667, 0.1234], ["C", 0.8333, 0.0, 0.1234], ["C", 0.6667, 0.1667, 0.1234], ["C", 0.8333, 0.5, 0.1234], ["C", 0.0, 0.8333, 0.1234], ["C", 0.0, 0.3333, 0.1234], ["Si", 0.1667, 0.6667, 0.1645], ["Si", 0.3333, 0.0, 0.1645], ["Si", 0.1667, 0.1667, 0.1645], ["Si", 0.3333, 0.5, 0.1645], ["Si", 0.5, 0.8333, 0.1645], ["Si", 0.5, 0.3333, 0.1645], ["Si", 0.6667, 0.6667, 0.1645], ["Si", 0.8333, 0.0, 0.1645], ["Si", 0.6667, 0.1667, 0.1645], ["Si", 0.8333, 0.5, 0.1645], ["Si", 0.0, 0.8333, 0.1645], ["Si", 0.0, 0.3333, 0.1645], ["C", 1.0, 0.5, 0.1781], ["C", 0.1667, 0.8333, 0.1781], ["C", 0.0, 0.0, 0.1781], ["C", 0.1667, 0.3333, 0.1781], ["C", 0.3333, 0.6667, 0.1781], ["C", 0.3333, 0.1667, 0.1781], ["C", 0.5, 0.5, 0.1781], ["C", 0.6667, 0.8333, 0.1781], ["C", 0.5, 1.0, 0.1781], ["C", 0.6667, 0.3333, 0.1781], ["C", 0.8333, 0.6667, 0.1781], ["C", 0.8333, 0.1667, 0.1781], ["Si", 1.0, 0.5, 0.2193], ["Si", 0.1667, 0.8333, 0.2193], ["Si", 0.0, 0.0, 0.2193], ["Si", 0.1667, 0.3333, 0.2193], ["Si", 0.3333, 0.6667, 0.2193], ["Si", 0.3333, 0.1667, 0.2193], ["Si", 0.5, 0.5, 0.2193], ["Si", 0.6667, 0.8333, 0.2193], ["Si", 0.5, 1.0, 0.2193], ["Si", 0.6667, 0.3333, 0.2193], ["Si", 0.8333, 0.6667, 0.2193], ["Si", 0.8333, 0.1667, 0.2193], ["C", 0.1667, 0.6667, 0.2331], ["C", 0.3333, 0.0, 0.2331], ["C", 0.1667, 0.1667, 0.2331], ["C", 0.3333, 0.5, 0.2331], ["C", 0.5, 0.8333, 0.2331], ["C", 0.5, 0.3333, 0.2331], ["C", 0.6667, 0.6667, 0.2331], ["C", 0.8333, 0.0, 0.2331], ["C", 0.6667, 0.1667, 0.2331], ["C", 0.8333, 0.5, 0.2331], ["C", 0.0, 0.8333, 0.2331], ["C", 0.0, 0.3333, 0.2331], ["H", 0.1667, 0.6667, 0.2564], ["H", 0.3333, 0.0, 0.2564], ["H", 0.1667, 0.1667, 0.2564], ["H", 0.3333, 0.5, 0.2564], ["H", 0.5, 0.8333, 0.2564], ["H", 0.5, 0.3333, 0.2564], ["H", 0.6667, 0.6667, 0.2564], ["H", 0.8333, 0.0, 0.2564], ["H", 0.6667, 0.1667, 0.2564], ["H", 0.8333, 0.5, 0.2564], ["H", 0.0, 0.8333, 0.2564], ["H", 0.0, 0.3333, 0.2564], ["O", 0.134, 0.8681, 0.8633], ["Hf", 0.617, 0.7489, 0.8763], ["Hf", 0.4925, 0.8372, 0.9335], ["O", 0.4924, 0.006, 0.6328], ["Hf", 0.9661, 0.3229, 0.9445], ["O", 0.9924, 0.4949, 0.9663], ["O", 0.5234, 0.5056, 0.9616], ["Ca", 0.2468, 0.2282, 0.783], ["O", 0.6525, 0.8408, 0.6315], ["O", 0.0334, 0.4944, 0.6851], ["O", 0.1655, 0.6446, 0.8085], ["O", 0.0407, 0.9952, 0.6911], ["Ca", 0.3012, 0.7881, 0.8625], ["Hf", 0.9844, 0.3272, 0.6543], ["Hf", 0.9411, 0.7813, 0.8816], ["N", 0.2253, 0.1587, 0.734], ["O", 0.4475, 0.6695, 0.905], ["Hf", 0.9458, 0.5315, 0.8214], ["O", 0.3014, 0.4572, 0.7989], ["N", 0.1502, 0.3318, 0.6359], ["O", 0.4308, 0.7507, 0.7483], ["O", 0.6828, 0.9368, 0.9084], ["Hf", 0.3826, 0.8501, 0.7161], ["Hf", 0.1846, 0.0151, 0.9378], ["O", 0.9423, 0.5136, 0.7579], ["O", 0.8276, 0.8682, 0.861], ["O", 0.6831, 0.1544, 0.7746], ["Ca", 0.5743, 0.6556, 0.7307], ["N", 0.4999, 0.5197, 0.637], ["O", 0.4352, 0.0036, 0.8115], ["O", 0.8089, 0.0122, 0.8074], ["Ca", 0.8838, 0.1075, 0.8523], ["N", 0.1904, 0.8363, 0.6902], ["O", 0.1001, 0.4536, 0.9128], ["N", 0.9096, 0.0328, 0.7541], ["Hf", 0.5032, 0.689, 0.6569], ["O", 0.7866, 0.3317, 0.8538], ["O", 0.1568, 0.3336, 0.9632], ["O", 0.6418, 0.3122, 0.6959], ["O", 0.2828, 0.907, 0.7475], ["Ca", 0.2427, 0.1171, 0.8604], ["O", 0.3177, 0.1307, 0.9069], ["N", 0.9356, 0.6226, 0.9122], ["O", 0.6587, 0.7397, 0.686], ["O", 0.131, 0.2552, 0.8528], ["O", 0.3462, 0.6899, 0.6866], ["Ca", 0.5442, 0.1852, 0.9291], ["Ca", 0.1503, 0.6738, 0.9358], ["O", 0.3434, 0.6735, 0.9622], ["Ca", 0.6973, 0.5297, 0.6656], ["O", 0.6512, 0.4875, 0.7391], ["Ca", 0.8645, 0.3647, 0.7187], ["Hf", 0.4651, 0.2942, 0.7229], ["O", 0.8178, 0.2798, 0.9134], ["O", 0.1624, 0.8231, 0.6316], ["O", 0.0148, 0.9995, 0.9657], ["Hf", 0.8147, 0.5908, 0.7669], ["Hf", 0.6438, 0.4113, 0.8589], ["O", 0.5055, 0.9959, 0.9627], ["Ca", 0.5509, 0.8931, 0.7941], ["Ca", 0.834, 0.9621, 0.6645], ["N", 0.9797, 0.3412, 0.8105], ["Hf", 0.1716, 0.6712, 0.6623], ["O", 0.6306, 0.3942, 0.9015], ["Ca", 0.1781, 0.5468, 0.7658], ["Ca", 0.533, 0.5843, 0.8127], ["O", 0.3318, 0.1646, 0.9647], ["Hf", 0.5381, 0.1477, 0.6654], ["Hf", 0.8796, 0.1869, 0.7793], ["O", 0.5855, 0.5636, 0.858], ["O", 0.7374, 0.7161, 0.9119], ["Hf", 0.1342, 0.9326, 0.7259], ["O", 0.4588, 0.2496, 0.7687], ["O", 0.1031, 0.0182, 0.8034], ["O", 0.3189, 0.1453, 0.6323], ["O", 0.9609, 0.8002, 0.7497], ["O", 0.3627, 0.1404, 0.6846], ["O", 0.0146, 0.9915, 0.6328], ["Hf", 0.168, 0.979, 0.6588], ["O", 0.005, 0.9602, 0.9115], ["O", 0.9288, 0.1941, 0.6897], ["Hf", 0.9017, 0.9004, 0.7872], ["O", 0.6994, 0.7148, 0.7793], ["O", 0.8226, 0.1618, 0.6327], ["O", 0.8434, 0.6882, 0.9667], ["O", 0.1733, 0.8535, 0.9642], ["Hf", 0.8311, 0.9393, 0.9383], ["Hf", 0.0392, 0.1601, 0.7231], ["N", 0.8429, 0.12, 0.9611], ["O", 0.8401, 0.6748, 0.6335], ["O", 0.5092, 0.7679, 0.8412], ["O", 0.0919, 0.5395, 0.858], ["O", 0.0337, 0.3178, 0.7467], ["O", 0.5441, 0.0105, 0.6957], ["O", 0.7259, 0.4373, 0.8034], ["O", 0.9425, 0.7092, 0.8028], ["O", 0.3265, 0.6782, 0.6316], ["O", 0.3512, 0.8646, 0.9114], ["Ca", 0.3364, 0.4675, 0.932], ["O", 0.8602, 0.5893, 0.8568], ["Hf", 0.5577, 0.2122, 0.7993], ["Hf", 0.927, 0.4547, 0.8884], ["Hf", 0.1642, 0.4296, 0.8319], ["O", 0.6573, 0.8228, 0.9644], ["O", 0.4719, 0.2656, 0.8356], ["O", 0.6528, 0.3205, 0.6353], ["Hf", 0.7386, 0.552, 0.9348], ["Ca", 0.3247, 0.3259, 0.6618], ["Ca", 0.1941, 0.8662, 0.797], ["O", 0.0117, 0.5116, 0.6314], ["O", 0.431, 0.4368, 0.7043], ["O", 0.6824, 0.3608, 0.9627]]}, "definitions": "The barrier for holes is the channel's valence edge less the insulator's, and that for electrons is the insulator's conduction edge less the channel's. By our own rule, the glass's valence edge passes over one filled level for every 20 anions, which in oxides usually puts it 0.2 to 0.7 eV under the highest, and with nitrogen can put it further. Its conduction edge passes over up to as many empty levels that are spread over fewer than ten atoms.", "run_times": ["r²SCAN and HSE06 on the channel's crystal (8 atoms): 8 s on 16 vCPUs (Intel Xeon).", "melt, quench and vibrations of the glass with PET-MAD, 6 runs (101 atoms): 1,464 to 1,918 s each on 4 vCPUs (AMD EPYC).", "r²SCAN relaxation of the glass in the DFT code, 6 runs (101 atoms): 268 to 666 s each on 16 vCPUs (Intel Xeon).", "levels of the glass in the DFT code, once with HSE06 and twice with dielectric-dependent PBE0, 6 runs (101 atoms): 669 to 1,122 s each on 16 vCPUs (Intel Xeon).", "melt and quench of the insulator on the channel with PET-MAD, 10 runs (280 atoms): 559 to 4,342 s each on 16 vCPUs (AMD EPYC, Intel Xeon).", "r²SCAN relaxation of the stack in the DFT code, 10 runs (376 atoms): 267 to 807 s each on 16 vCPUs (Intel Xeon)."]}